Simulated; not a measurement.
{"formula": "RbScSn2F8", "space_group": "P-1", "property": "refractive index and optical absorption", "method": {"name": "r²SCAN by independent particles, moved to HSE06's gap, without excitons, local fields, phonons or spin–orbit coupling", "program": "dft", "known_error": "In our tests on 54 crystals with direct gaps over 1.2 eV, it missed the refractive index measured below the gap by 3% on average, while Abbe numbers were about a quarter too high, and absorption near the edge was often only half the measured."}, "notes": ["The onsets rest on HSE06's gap, which is too narrow in such halides, and leave out excitons, which lower a real edge and so take back part of that error. In our tests on five, that gap lay from 1.5 eV under the measured edge of absorption to 0.3 above it.", "Coordinates of k are in the reciprocal axes of the conventional cell.", "The remaining notes are on the crystal's structure and ground state.", "The gap of a halide in r²SCAN is typically 25 to 35% too narrow, by our tests."], "caution": "The crystal's structure or ground state is in some doubt; see the notes after the results.", "values": {"refractive_index_at_long_wavelengths": 1.68, "electronic_permittivity": 2.81, "refractive_index_at_589_nm": 1.72, "refractive_index_at_589_nm_by_polarisation": {"at 38° from b": 1.62, "at 42° from a": 1.68, "nearly perpendicular to the ab plane": 1.85}, "birefringence_at_long_wavelengths": 0.178, "birefringence_at_589_nm": 0.226, "abbe_number": 21, "onset_of_direct_absorption_at_1_per_μm_eV": 4.43, "onset_above_band_gap_eV": 0.35, "onset_of_direct_absorption_at_10_per_μm_eV": 4.46, "direct_absorption_at_589_nm_per_μm": 0, "efficiency_of_an_ideal_solar_cell_0.5_μm_thick_by_direct_absorption_percent": 0.0}, "structure": {"cell": {"a": 5.5, "b": 5.159, "c": 7.46, "alpha": 85.3, "beta": 93.13, "gamma": 85.4}, "sites": [["Rb", "1a", 0, 0, 0], ["Sc", "1b", 0, 0, 0.5], ["Sn", "2i", 0.4661, 0.4936, 0.269], ["F", "2i", 0.0792, 0.7084, 0.3464], ["F", "2i", 0.2537, 0.849, 0.701], ["F", "2i", 0.2618, 0.1827, 0.3688], ["F", "2i", 0.2887, 0.4179, 0.0335]], "relaxed_in": "r²SCAN", "starting_structure": "a calculated one from the Alexandria database"}, "ground_state": {"method": "r²SCAN", "program": "dft", "energy_above_hull_meV_per_atom": 47, "magnetic_order": "none"}, "notes_on_the_results": {"notes": ["Every transition is moved up by 0.65 eV, which makes the least direct gap 4.43 eV, as in HSE06. The band gap in HSE06 is 4.08 eV, and without phonons nothing is absorbed between the two.", "The transition across r²SCAN's least direct gap, at the zone-boundary point k = (0.5, 0.5, 0), is allowed: its Kane energy 2|p|²/m is 2.93 eV, as a mean over polarisations.", "Some polarisation reaches 1 per μm at 4.43 eV, and at 5.27 eV all of them do, a spread of 0.84 eV. The first polarisation lies nearly perpendicular to the ab plane and the last at 31° from a, 83° apart.", "Up to 11 eV, the mean ε₂, smoothed by 0.1 eV, has peaks of 3.4 at 4.6 eV, 3.1 at 7.0 eV and 2.3 at 8.7 eV.", "The remaining notes are on the crystal's structure and ground state.", "The crystal's relaxation moved far from the starting structure."]}, "run_times": {"this_property": ["HSE06 single point with band energies (12 atoms, 24 k-points, bands at 3 k-points): 21 s on 16 vCPUs (Intel Xeon).", "r²SCAN single point with independent-particle optics (12 atoms, 80 k-points, 100 bands, k·p interpolation between the k-points): 56 s on 4 vCPUs (Intel Xeon).", "r²SCAN single point with independent-particle optics (12 atoms, 80 k-points, 1 k-point for the optics, 29 empty bands): 46 s on 4 vCPUs (Intel Xeon).", "Together these used 12 vCPU-minutes."]}}